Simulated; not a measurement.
{"formula": "LaCuMg2S4", "space_group": "Cmcm", "property": "relaxed structure and formation energy", "method": {"name": "r²SCAN", "program": "dft", "known_error": "On compounds other than oxides and halides in our tests, it missed measured formation enthalpies by 0.06 eV per atom and volumes by 1.6% on average. Its competing phases and elements may have used any of our builds. Put on one zero, their energies agreed within 0.13 meV per atom in nine of ten, but about one magnetic run in fifty ended in another state."}, "notes": ["A learned potential took the relaxation's first steps, and DFT finished it. No distortion of lower symmetry was looked for, except any that an order of spins or orbitals brings, so the crystal may be unstable against one.", "The hull is built from a list of measured and predicted phases of these elements, in the same method. Most of those were relaxed by a learned potential and then loosely by DFT, which in a few left the potential's cell as it was.", "In our tests the cohesive energies of 22 transition metals missed by 0.4 eV per atom on average, and a compound carries its elements' errors in proportion.", "A label such as S1 counts that element's sites, in the structure's order.", "Our list of phases has no other structure of this formula, so none was compared.", "r²SCAN puts Cu's and Ag's filled d levels too high, so such a compound's gap is typically 0.6 to 1.1 eV too narrow, and can close."], "structure": {"cell": {"a": 3.838, "b": 12.507, "c": 12.87}, "sites": [["La", "4c", 0, 0.1185, 0.25], ["Cu", "4c", 0, 0.8494, 0.25], ["Mg", "8f", 0, 0.3734, 0.0553], ["S", "4a", 0, 0, 0], ["S", "4c", 0, 0.4465, 0.25], ["S", "8f", 0, 0.271, 0.6143]], "relaxed_in": "r²SCAN", "before_relaxation": {"source": "a calculated one from the Alexandria database", "space_group": "Cmcm", "cell": {"a": 3.847, "b": 12.534, "c": 12.924}, "sites": [["La", "4c", 0, 0.1199, 0.25], ["Cu", "4c", 0, 0.8503, 0.25], ["Mg", "8f", 0, 0.3737, 0.0561], ["S", "4a", 0, 0, 0], ["S", "4c", 0, 0.4489, 0.25], ["S", "8f", 0, 0.2714, 0.6144]]}}, "values": {"formation_energy_eV_per_atom": -1.643, "energy_above_hull_meV_per_atom": 48, "cohesive_energy_eV_per_atom": 4.53, "band_gap_eV": 1.47, "gap_is_direct": false, "least_direct_gap_eV": 1.83, "density_g_per_cm3": 4.08, "volume_Å3_per_atom": 19.31, "magnetic_order": "none", "dimensions_of_bonding": 3, "is_polar": false, "nearest_neighbours_Å": {"Cu–S": 2.27, "Mg–S": 2.53, "La–S": 2.88}, "neighbours": {"La": "8 S (2 at 2.88, 4 at 2.94 and 2 at 3.54 Å) and 3 Cu (1 at 3.37 and 2 at 3.47 Å) [1 more S at 4.10 Å]", "Cu": "4 S (2 at 2.27 and 2 at 2.31 Å), 4 Mg at 3.17 Å and 3 La (1 at 3.37 and 2 at 3.47 Å) [CuS₄ tetrahedron, angles 98 to 115°]", "Mg": "6 S at 2.53 to 2.74 Å [MgS₆ octahedron, angles 85 to 96°]", "S1": "4 Mg at 2.59 Å and 2 La at 3.54 Å", "S2": "2 Cu at 2.27 Å (115° apart), 2 Mg at 2.67 Å and 2 La at 2.88 Å", "S3": "1 Cu at 2.31 Å, 3 Mg (1 at 2.53 and 2 at 2.74 Å) and 2 La at 2.94 Å"}, "shortest_distances_of_other_pairs_Å": {"Mg–Mg": 3.47, "La–La": 3.84, "Cu–Cu": 3.84}, "lowest_mixture_of_other_formulas": [{"formula": "MgS", "space_group": "Fm-3m", "share_of_atoms": 0.5, "formation_energy_eV_per_atom": -1.677, "structure_is_from": "the Materials Project"}, {"formula": "LaCuS2", "space_group": "Pnma", "share_of_atoms": 0.5, "formation_energy_eV_per_atom": -1.706, "structure_is_from": "our own calculations"}], "energy_above_that_mixture_meV_per_atom": 48}, "notes_on_the_results": {"notes": ["Through its 8 S, La shares faces with 2 La, edges with 3 Cu and 10 Mg, and corners with 2 La, 2 Cu and 4 Mg. Through its 4 S, Cu shares edges with 3 La and 4 Mg, and corners with 2 La, 2 Cu (Cu–S–Cu 115°) and 2 Mg. Through its 6 S, Mg shares edges with 5 La, 2 Cu and 5 Mg, and corners with 2 La, 1 Cu and 3 Mg (Mg–S–Mg 140 to 180°).", "The formation energy is relative to double hcp La, fcc Cu, hcp Mg and orthorhombic S₈.", "No moments survive from a start with parallel spins.", "The band gap is indirect, from Γ to the zone-boundary point k = (0, 1, 0). The least direct gap lies at the zone-boundary point k = (0, 1, 0). Here k is in the reciprocal axes of the conventional cell."]}, "run_times": {"relaxation_and_ground_state": ["r²SCAN single point, 2 runs (16 atoms): 23 s (180 k-points) and 33 s (40 k-points, spin-polarised) on 4 vCPUs (AMD EPYC).", "r²SCAN relaxation (16 atoms, 40 k-points, 5 steps): 24 s on 4 vCPUs (AMD EPYC).", "r²SCAN single point with band energies (16 atoms, 40 k-points, bands at 50 k-points): 8 s on 16 vCPUs (AMD EPYC).", "r²SCAN single point with band energies (16 atoms, 40 k-points, bands at 8 k-points): 13 s on 4 vCPUs (AMD EPYC).", "Together these used 8.3 vCPU-minutes."]}}